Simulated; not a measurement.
{"formula": "Rb2ZrCl4F2", "space_group": "C2/m", "property": "orbital make-up of the electronic states", "method": {"name": "r²SCAN+rVV10, with Löwdin's projections of the states", "program": "our DFT code", "known_error": "In our tests on 61 crystals, our DFT code and VASP agreed within 0.05 eV on a centre and 1 point on a share nine times in ten, but another choice of orbitals often changes a share by 10 to 60% of itself, and typically moves a centre by 0.1 eV, or by 0.3 for an early metal's d and 0.7 for a metal's p."}, "notes": ["Our DFT code projects the states on free atoms' orbitals, made orthogonal by Löwdin's method, and our own script averages over energy, so counts and shares are approximate.", "A shell's centre is the mean energy of the middle 80% of its filled states, over all its element's atoms, and its marks are the means around their 10% and 90% points. Its count includes its share of the bonds, so a formally empty shell has one too.", "What a shell has below the lowest energy that is counted, as in the 2s bands of N, O and F, is left out, so its count can be short.", "Energies are from the valence-band top, and states are counted down to −12 eV, or −17 for Rb 4p. A shell may have gaps between its marks, so its centre is a mean and needn't be a level. Weight in a distant band can pull a mark far out, and the centre too.", "The shares of the highest filled and the lowest empty state are means over any states that are degenerate with them. Those within 0.3 eV can differ, since a flatter band nearby can outweigh that state.", "The rest of the states lies in shells that aren't named, such as most elements' outer s, or in no orbital, as between the atoms. Most metals' empty p shells aren't projected on, so their neighbours' counts and shares take in part of that weight.", "These states are calculated without spin–orbit coupling, which would split Rb 4p.", "The remaining notes are on the crystal's structure and ground state.", "The gap of a halide in r²SCAN+rVV10 is typically 25 to 35% too narrow, by our tests."], "structure": {"cell": {"a": 11.298, "b": 7.149, "c": 5.587, "beta": 100.84}, "sites": [["Rb", "4i", 0.3326, 0, 0.6758], ["Zr", "2a", 0, 0, 0], ["Cl", "8j", 0.0998, 0.2497, 0.7976], ["F", "4i", 0.1395, 0, 0.2735]], "relaxed_in": "r²SCAN+rVV10", "starting_structure": "a calculated one, made by putting other elements into a structure from the Materials Project or the Crystallography Open Database and relaxing it with the learned potential PET-OMat"}, "values": {"filled_shells": {"Rb 4p": {"electrons_per_atom": 6.0, "centre_eV": -8.23, "lower_mark_eV": -8.3, "upper_mark_eV": -8.2}, "Zr 4d": {"electrons_per_atom": 1.8, "centre_eV": -2.71, "lower_mark_eV": -3.9, "upper_mark_eV": -1.5}, "Cl 3p": {"electrons_per_atom": 5.5, "centre_eV": -1.13, "lower_mark_eV": -2.5, "upper_mark_eV": -0.3}, "F 2p": {"electrons_per_atom": 5.6, "centre_eV": -2.88, "lower_mark_eV": -4.0, "upper_mark_eV": -1.8}}, "shares_within_0.3_eV_of_the_valence_band_top_percent": {"Cl 3p": 96, "F 2p": 2, "Zr 4d": 1, "the rest": 1}, "shares_within_0.3_eV_of_the_conduction_band_bottom_percent": {"Zr 4d": 79, "Cl 3p": 15, "the rest": 5}, "shares_of_the_highest_filled_state_percent": {"Cl 3p": 100}, "shares_of_the_lowest_empty_state_percent": {"Zr 4d": 78, "Cl 3p": 15, "the rest": 7}}, "ground_state": {"method": "r²SCAN+rVV10", "program": "our DFT code", "energy_above_hull_meV_per_atom": 24, "magnetic_order": "none"}, "notes_on_the_results": {"notes": ["The highest energy at which Rb 4p holds most of the states is −8.15 eV, and the next band begins 4.00 eV above that."]}, "run_times": {"this_property": ["Our DFT code, r²SCAN+rVV10 single point with density of states (9 atoms, 80 k-points, 810-point k-mesh for the density of states): 25 s on 16 vCPUs (Intel Xeon)."]}}